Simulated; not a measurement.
{"formula": "SnVF4", "space_group": "Cmmm", "property": "band gap", "method": {"name": "HSE06, without phonons or spin–orbit coupling, but for the values that name the coupling", "program": "dft", "known_error": "In our tests on 44 magnetic insulators of 3d metals, HSE06 missed the measured gap, mostly an edge of absorption, by 0.7 eV on average, and was usually too wide."}, "notes": ["The least direct gap is taken within one spin.", "HSE06 can hold up moments and open a false gap in a compound that is really a metal, as many with one d electron or a mixed valence are.", "That is with the moments along c, and is only an estimate, since a magnet's band edges may be other states in the two methods.", "Coordinates of k are in the reciprocal axes of the conventional cell.", "The remaining notes are on the crystal's structure and ground state.", "r²SCAN+U can choose the wrong magnetic order, or give one to a crystal that really has none."], "caution": "The crystal's structure or ground state is in some doubt; see the notes after the results.", "structure": {"cell": {"a": 7.308, "b": 7.466, "c": 3.43}, "sites": [["Sn", "2a", 0, 0, 0], ["V", "2c", 0.5, 0, 0.5], ["F", "4g", 0.326, 0, 0], ["F", "4j", 0, 0.2231, 0.5]], "relaxed_in": "r²SCAN+U (U = 1 eV on V)", "starting_structure": "a calculated one from the Alexandria database"}, "values": {"band_gap_eV": 2.04, "gap_type": "indirect", "valence_top_at": "zone-boundary point k = (0.5, 0.5, 0.5)", "conduction_bottom_at": "zone-boundary point k = (0, 0, 0.5)", "least_direct_gap_eV": 2.2, "least_direct_gap_at": "zone-boundary point k = (0, 0, 0.5)", "band_gap_with_spin_orbit_eV": 2.02, "sizes_of_the_largest_moments_within_atomic_spheres_μB": {"V": 2.27}}, "ground_state": {"method": "r²SCAN+U", "program": "dft", "energy_above_hull_meV_per_atom": 158, "band_gap_eV": 1.25, "band_gap_with_spin_orbit_eV": 1.23, "magnetic_order": "ferromagnetic", "kind_of_order_is_decided_in_this_method": false}, "notes_on_the_results": {"notes": ["Both edges belong to the majority spin.", "The gap with spin–orbit coupling is HSE06's, less the 0.02 eV that the coupling takes from the gap in r²SCAN+U on this structure.", "The remaining notes are on the crystal's structure and ground state.", "The magnetic order is undecided, since the lowest states are too close to rank with confidence.", "The gap depends on the order: in r²SCAN+U and on the same k-points, another state, with opposed spins and no net moment, has a gap that is 0.08 eV wider."]}, "run_times": {"this_property": ["HSE06 single point (6 atoms, 64 k-points, spin-polarised): 10 s on 16 vCPUs (AMD EPYC)."]}}